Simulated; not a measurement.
{"formula": "Hf12In3Bi", "space_group": "P4/mmm", "property": "relaxed structure and formation energy", "method": {"name": "r²SCAN", "program": "dft", "known_error": "On alloys and other crystals with few anions or none in our tests, it missed measured formation enthalpies by 0.05 eV per atom and volumes by 1.5% on average. Its competing phases and elements may have used any of our builds. Put on one zero, their energies agreed within 0.13 meV per atom in nine of ten, but about one magnetic run in fifty ended in another state."}, "notes": ["A learned potential took the relaxation's first steps, and DFT finished it. No distortion of lower symmetry was looked for, except any that an order of spins or orbitals brings, so the crystal may be unstable against one.", "The values with spin–orbit coupling rest on a further run, with no atom moved. All the others leave it out.", "The hull is built from a list of measured and predicted phases of these elements, in the same method. Most of those were relaxed by a learned potential and then loosely by DFT, which in a few left the potential's cell as it was.", "In our tests the cohesive energies of 22 transition metals missed by 0.4 eV per atom on average, and a compound carries its elements' errors in proportion.", "Without spin–orbit coupling, which lowers free atoms of Tl, Pb, Bi and Po, the cohesive energy is too high.", "The states at the Fermi level are averaged over about 0.1 eV.", "A label such as Hf1 counts that element's sites, in the structure's order.", "The formation energy is relative to hcp Hf, tetragonal In and rhombohedral Bi.", "Our list of phases has no other structure of this formula, so none was compared."], "structure": {"cell": {"a": 4.413, "c": 17.835}, "sites": [["Hf", "1a", 0, 0, 0], ["Hf", "1b", 0, 0, 0.5], ["Hf", "2g", 0, 0, 0.2463], ["Hf", "4i", 0, 0.5, 0.1236], ["Hf", "4i", 0, 0.5, 0.3702], ["In", "1c", 0.5, 0.5, 0], ["In", "2h", 0.5, 0.5, 0.2485], ["Bi", "1d", 0.5, 0.5, 0.5]], "relaxed_in": "r²SCAN", "before_relaxation": {"source": "a calculated one from the Alexandria database", "space_group": "P4/mmm", "cell": {"a": 4.431, "c": 17.88}, "sites": [["Hf", "1a", 0, 0, 0], ["Hf", "1b", 0, 0, 0.5], ["Hf", "2g", 0, 0, 0.2463], ["Hf", "4i", 0, 0.5, 0.1235], ["Hf", "4i", 0, 0.5, 0.37], ["In", "1c", 0.5, 0.5, 0], ["In", "2h", 0.5, 0.5, 0.2484], ["Bi", "1d", 0.5, 0.5, 0.5]]}}, "values": {"formation_energy_eV_per_atom": -0.149, "energy_above_hull_meV_per_atom": 30, "cohesive_energy_eV_per_atom": 5.51, "band_gap_eV": 0.0, "states_at_fermi_level_per_eV_per_atom": 0.62, "unenhanced_sommerfeld_coefficient_mJ_per_K2_per_mol_of_atoms": 1.47, "density_g_per_cm3": 12.88, "volume_Å3_per_atom": 21.71, "magnetic_order": "none", "formation_energy_with_spin_orbit_eV_per_atom": -0.14, "band_gap_with_spin_orbit_eV": 0.0, "states_at_fermi_level_with_spin_orbit_per_eV_per_atom": 0.65, "dimensions_of_bonding": 3, "is_polar": false, "nearest_neighbours_Å": {"Hf–In": 3.1, "Hf–Hf": 3.11, "Hf–Bi": 3.12}, "neighbours": {"Hf1, Hf3 and Hf4": "8 Hf at 3.11 to 3.12 Å and 4 In at 3.12 to 3.14 Å [cuboctahedron]", "Hf2": "4 Bi at 3.12 Å and 8 Hf at 3.20 Å [cuboctahedron]", "Hf5": "2 In at 3.10 Å, 8 Hf (6 at 3.12 and 2 at 3.20 Å) and 2 Bi at 3.20 Å [cuboctahedron]", "In1 and In2": "12 Hf at 3.10 to 3.14 Å [cuboctahedron]", "Bi": "12 Hf (4 at 3.12 and 8 at 3.20 Å) [cuboctahedron]"}, "lowest_mixture_of_other_formulas": [{"formula": "Hf3In", "space_group": "I4/mmm", "share_of_atoms": 0.75, "formation_energy_eV_per_atom": -0.185, "structure_is_by_analogy": true}, {"formula": "Hf2Bi", "space_group": "C2/m", "share_of_atoms": 0.188, "formation_energy_eV_per_atom": -0.212, "structure_is_from": "the Materials Project"}, {"formula": "Hf", "share_of_atoms": 0.062}], "energy_above_that_mixture_meV_per_atom": 30}, "notes_on_the_results": {"notes": ["No lower state came from starting with parallel spins."]}, "run_times": {"relaxation_and_ground_state": ["The learned potential PET-MAD, first guess at the structure, which DFT may not use (16 atoms): 13 s on 4 vCPUs (AMD EPYC).", "r²SCAN single point, 4 runs (16 atoms): from 24 s (98 k-points, light settings) to 83 s (98 k-points, spin-polarised, light settings) on 4 vCPUs (Intel Xeon), summing to 4.0 min.", "r²SCAN single point (16 atoms, 676 k-points): 35 s on 16 vCPUs (Intel Xeon).", "r²SCAN relaxation (16 atoms, 144 k-points, 5 steps): 28 s on 16 vCPUs (Intel Xeon).", "r²SCAN single point with band energies (16 atoms, 243 k-points, bands at 100 k-points): 53 s on 16 vCPUs (Intel Xeon).", "r²SCAN single point with density of states (16 atoms, 50 k-points, 400-point k-mesh for the density of states): 20 s on 16 vCPUs (Intel Xeon).", "r²SCAN+SOC single point with density of states (16 atoms, 50 k-points, 400-point k-mesh for the density of states): 96 s on 16 vCPUs (Intel Xeon).", "Together these used 79 vCPU-minutes."]}}